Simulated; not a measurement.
{"formula": "BaSn2As2", "space_group": "R-3m", "property": "one free layer's structure and bands, and the energy to peel it off the crystal", "method": {"name": "r²SCAN+rVV10, with HSE06 for the gap that is marked so", "program": "dft", "known_error": "In our tests its exfoliation energies lay within the wide scatter of measurements for three crystals and 35% under the one measurement for a fourth, the gaps of 11 monolayers were on average a fifth narrower than tunnelling spectra give on a substrate (which itself narrows them), and the ionisation energies of three dichalcogenides were within 0.15 eV of the usual values on a substrate, so that with the narrow gaps their affinities came out 0.4 to 0.6 eV too large, while wide-gap BN's ionisation energy was 1.5 eV too small. Those tests were all without HSE06."}, "notes": ["Those differ slightly, which adds to the error of any difference between the runs, and can by itself fail a check.", "Energies are for each Å² that the layer has in the crystal.", "The layer's other figures leave out spin–orbit coupling.", "The layer was relaxed with about 14 Å of vacuum between its images, keeping its symmetry, and wasn't tested for distortions or unstable vibrations. Its cell is converged to about 0.3% by its stress, with any steps made between relaxations in fixed cells.", "The space group and the ground state are the bulk crystal's, as are the sizes of the errors in the later notes, though their warnings about the method hold for the layer too.", "The remaining notes are on the crystal's structure and ground state.", "The ground state's two gaps alone don't show whether spin–orbit coupling has inverted the bands."], "caution": "Some of these results are doubtful; see the notes after them.", "structure": {"free_layer": {"layer_group_in_its_standard_setting": "p-3m1", "cell": {"a": 4.191, "b": 4.191, "gamma": 120.0}, "columns": ["element", "x", "y", "height_Å"], "atoms": [["Ba", 0.0, 0.0, 0.0], ["Sn", 0.3333, 0.6667, -3.561], ["Sn", 0.6667, 0.3333, 3.561], ["As", 0.6667, 0.3333, -2.165], ["As", 0.3333, 0.6667, 2.165]], "relaxed_in": "r²SCAN+rVV10"}, "bulk_crystal": {"cell": {"a": 4.289, "c": 27.506}, "sites": [["Ba", "3a", 0, 0, 0], ["Sn", "6c", 0, 0, 0.2076], ["As", "6c", 0, 0, 0.4109]], "relaxed_in": "r²SCAN+rVV10", "starting_structure": "a calculated one from the Alexandria database"}}, "values": {"exfoliation_energy_meV_per_Å2": 41.1, "exfoliation_energy_meV_per_atom": 131, "layer_band_gap_eV": 1.01, "layer_gap_is_direct": false, "layer_least_direct_gap_eV": 1.13, "layer_valence_top_at": "Γ", "layer_conduction_bottom_at": "M", "layer_band_gap_hse06_eV": 1.23, "layer_band_gap_with_spin_orbit_eV": 0.98, "layer_ionisation_energy_eV": 4.63, "layer_electron_affinity_eV": 3.61, "layer_magnetic_order": "none", "layer_thickness_between_outermost_nuclei_Å": 7.12, "layer_strain_when_freed_percent": -2.3, "layer_spacing_in_the_crystal_Å": 9.17, "shortest_contact_between_layers_Å": 3.35}, "ground_state": {"method": "r²SCAN+rVV10", "program": "dft", "energy_above_hull_meV_per_atom": 0, "magnetic_order": "none"}, "notes_on_the_results": {"notes": ["Where the edges lie is less sure than the gap, since other valleys may come close.", "In HSE06, by the DFT code, at the same positions and without spin–orbit coupling, the layer's gap is 1.23 eV, indirect by 0.10 eV. The crystal's gap in HSE06 is zero.", "In the DFT code's r²SCAN+rVV10, the layer's gap is 0.98 eV with spin–orbit coupling and 1.01 eV without.", "The shortest contact between the crystal's layers is Sn–Sn, which may be partly a chemical bond, unlike those in the van der Waals crystals of our tests.", "The remaining notes are on the crystal's structure and ground state.", "Learned potentials relaxed some other structures of this formula and put them higher, and DFT didn't calculate them, so one may still be lower.", "The ground state's bands, in r²SCAN+rVV10, touch or overlap only slightly, and that functional can close a real gap."]}, "run_times": {"this_property": ["r²SCAN+rVV10 single point, 7 runs (5 atoms): from 4 s (25 k-points, cell with vacuum) to 45 s (1,352 k-points) on 4 vCPUs (AMD EPYC), summing to 2.4 min.", "r²SCAN+rVV10 single point, 3 runs (5 atoms, 1,352 k-points): 8 to 22 s each on 16 vCPUs (AMD EPYC), summing to 40 s.", "r²SCAN+rVV10 relaxation in a fixed cell, 4 runs (5 atoms, 169 k-points, cell with vacuum): from 8 s to 11 s (both of those: 5 steps) on 16 vCPUs (AMD EPYC), summing to 36 s.", "r²SCAN+rVV10 single point with band energies, 4 runs (5 atoms, 36 k-points, cell with vacuum): from 5 s (bands at 11 k-points) to 9 s (bands at 32 k-points) on 4 vCPUs (AMD EPYC), summing to 28 s.", "HSE06 single point with band energies (5 atoms, 98 k-points, bands at 1 k-point, cell with vacuum): 28 s on 16 vCPUs (AMD EPYC).", "HSE06 single point with band energies (5 atoms, 100 k-points, bands at 4 k-points): 60 s on 16 vCPUs (AMD EPYC).", "r²SCAN+rVV10+SOC single point with band energies (5 atoms, 25 k-points, bands at 8 k-points, cell with vacuum): 9 s on 4 vCPUs (AMD EPYC).", "Together these used 56 vCPU-minutes."]}}